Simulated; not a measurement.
{"formula": "UOF4", "space_group": "R3m", "property": "band gap", "method": {"name": "HSE06, without phonons or spin–orbit coupling, but for the values that name the coupling", "program": "dft", "known_error": "In our three tests on gaps that end in an empty f level, HSE06 without spin–orbit coupling lay 0 to 1.1 eV above the measured optical gap."}, "notes": ["HSE06's band edges were sought on its k-mesh, at points where the ground state's bands lie at or near their edges, and where its own levels pointed to a narrower gap. So a place that symmetry doesn't fix is usually taken from those bands, and is only rough.", "The change that spin–orbit coupling makes to the gap is from HSE06 made self-consistent with it.", "Coordinates of k are in the reciprocal axes of the conventional cell."], "structure": {"cell": {"a": 13.348, "c": 5.68}, "sites": [["U", "9b", 0.1379, 0.8621, 0], ["O", "9b", 0.196, 0.804, 0.2012], ["F", "9b", 0.0748, 0.9252, 0.7718], ["F", "9b", 0.0774, 0.9226, 0.261], ["F", "18c", 0.0912, 0.3801, 0.7485]], "relaxed_in": "r²SCAN", "starting_structure": "a measured one from the Crystallography Open Database"}, "values": {"band_gap_eV": 4.78, "gap_type": "direct", "valence_top_at": "near k = (0.8, 0.2, 0.38)", "conduction_bottom_at": "near k = (0.8, 0.2, 0.38)", "least_direct_gap_eV": 4.78, "band_gap_with_spin_orbit_eV": 4.31, "gap_type_with_spin_orbit": "indirect, but nearly direct", "least_direct_gap_with_spin_orbit_eV": 4.33}, "ground_state": {"method": "r²SCAN", "program": "dft", "energy_above_hull_meV_per_atom": 27, "band_gap_eV": 2.87, "band_gap_with_spin_orbit_eV": 2.42, "magnetic_order": "none"}, "notes_on_the_results": {"notes": ["The conduction bands are as low at a point near k = (0.73, 0.07, 0.17), to within 0.01 eV."]}, "run_times": {"this_property": ["HSE06 single point with band energies, 2 runs (18 atoms, bands at 4 k-points): 72 s (3×3×3 k-mesh) and 85 s (36 k-points) on 16 vCPUs (AMD EPYC).", "HSE06+SOC single point with band energies (18 atoms, 3×3×3 k-mesh, bands at 4 k-points): 11 min on 32 vCPUs (AMD EPYC).", "Together these used 6.7 vCPU-hours."]}}